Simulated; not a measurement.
{"what": "Decomposition of SiI3N(C(CH3)(NCH(CH3)2))(CH(CH3)2) in the gas", "formula": "SiC8H17N2I3", "about": "The first step by which one uncharged molecule falls into two, in the gas, which competes with atomic layer deposition. Routes of several steps, chains of radicals, reactions between molecules and those on surfaces weren't searched, and any of them can be far faster. The molecule is a precursor, a co-reactant or a possible by-product of a cycle that deposits a conductor, and may never have been made. Formulas show which atoms are joined, and no multiple bonds.", "method": {"program": "The DFT code, in Gaussian basis sets, with all electrons and scalar relativity (X2C), but for the values that are marked as in plane waves.", "search": "The learned potential OrbMol-v2 searched each species' shapes, conformers and spins. It also ranked the breaking of every bond outside a ring, and the usual eliminations, in which an atom or group moves through a ring of up to six to another that then leaves. It sought the saddles of up to six with low products. DFT followed the loss of each ligand from a metal, and what the potential found likeliest of the rest. Retro-ene steps, those that break two bonds of a ring, and most within one alkyl group weren't searched.", "structures": "The lowest few forms of each low spin, and the saddles, were relaxed in PBE0-D3(BJ), which also gave the harmonic vibrations. That used x2c-TZVPPall on C and H, and the energies' basis on other atoms.", "energies": "Single points on those structures, each with a search for lower electronic states, in x2c-TZVPPall (quadruple zeta from K on) with added diffuse functions, and with no counterpoise correction. Open shells are unrestricted, and so is a singlet where that lowers it. Each species has the spin that is lowest in ωB97M-V, which is the main method, and a saddle has the molecule's. ωB97M(2) is a double hybrid, which can fail badly for a partly filled d shell.", "CCSD(T)": "On restricted Hartree–Fock orbitals, in x2c-TZVPPall, plus MP2's change on going to x2c-QZVPPall with added diffuse functions. Hf to Hg instead have cc-pwCVTZ-PP and cc-pwCVQZ-PP, with core potentials. The valence is correlated, with any shells just under it. It isn't extrapolated to a complete basis.", "plane_waves": "Four functionals that are used on metals' surfaces are shown for comparison, and enter no rate. They are PAW single points on the same structures and spins, with 10 Å or more between periodic images, and cutoffs centred on 510 or 570 eV. RPBE has no dispersion, and optB88-vdW is close kin to rev-vdW-DF2, so their agreement shows little.", "thermal_terms": "An ideal gas of rigid rotors with unscaled harmonic vibrations, in one conformer. The entropy of modes under about 100 cm⁻¹ is damped by Grimme's formula. All the methods share these terms, and the spin–orbit shift.", "charges_and_bond_orders": "Intrinsic charges come from the DFT code's own form of intrinsic atomic orbitals, and bond orders are Wiberg–Mayer indices in similar orbitals.", "rates": "A channel with a saddle has transition-state theory's rate, with no tunnelling. One without is a rough ceiling, as no path was calculated: the equilibrium constant, times the rate at which its products would rejoin at every collision of hard spheres 5 Å across. That ceiling and kT/h cap every channel. A barrier to rejoining, a change of spin or the need to line up can make the real rate lower by powers of ten. Each is then slowed to 100 Pa of N2 by Lindemann and Hinshelwood's formula, with strong collisions and harmonic states. They're forward rates alone, and an error of 10 kJ/mol changes one 8-fold at 300 °C. The shared entropies' error can be tenfold too, and isn't in the spread."}, "check_against_measurements": "On 36 measured main-group bond enthalpies (nearly all to H, halogens or alkyls, and none of them to Ga or In), ωB97M-V is off by a mean of 10 kJ/mol (3.1%), and passes the marks that were set beforehand. A check on 9 measured activation energies (of β-hydride elimination from alkyls of B, Al and Ga, and of the decay of SiH4, Si2H6 and GeH4) missed its marks, as only 5 gave a saddle in PBE0. With ωB97M-V added for such saddles, 9 of the same cases give one, and ωB97M-V is off by a mean of 10 kJ/mol (6.3%), and most on Si2H6, whose saddle lies under its products. Its changes between like molecules are 83% off, and too few are clear for a verdict. Against 5 measured rates of silanes' and aluminium alkyls' eliminations at high pressure, the rates were off by a mean factor of 18.1 in ωB97M-V, 19.8 in PBE0-D3(BJ) and 86.0 in r²SCAN-D4. As free-energy barriers, in ωB97M-V, 8 differences between them of over 0.2 eV (0.68 on average) were 29% off, and 100% had the right sign. So ωB97M-V missed our pass mark (tenfold, with differences under 50% off and 85% right in sign). No transition metal's rate was checked, nor the slowing at low pressure.", "searched": {"starts_of_the_molecule": 44, "channels_ranked_by_the_learned_potential": 20, "saddles_sought": 5, "saddles_that_it_found": 3}, "doubts": ["A molecule with a ring or a multiple bond often falls apart fastest by a shift of hydrogen, a retro-ene step or its ring's opening, which the total lacks.", "Some of these results are doubtful; see the notes after them."], "channels": [{"reaction": "SiI3N(C(CH3)(NCH(CH3)2))(CH(CH3)2) → SiI2N(C(CH3)(NCH(CH3)2))(CH(CH3)2) + I", "how": "a covalent bond breaks", "products_less_the_molecule": {"enthalpy_at_298_K_kJ_per_mol": {"ωB97M-V": 239.8, "PBE0-D3(BJ)": 247.4, "r²SCAN-D4": 233.6, "ωB97M(2)": 257.1}, "agreement": "They agree on its sign, and span 23 kJ/mol, or 10% of ωB97M-V's.", "the_same_in_plane_waves": {"rev-vdW-DF2": 229.4, "r²SCAN+rVV10": 236.8, "optB88-vdW": 226.0, "RPBE": 191.2}, "spin–orbit_shift_within_those_kJ_per_mol (self-consistent two-component PBE0's)": -31.8, "PBE0-D3(BJ)_entropy_at_298_K_and_1_bar_J_per_mol_K": 148}, "ceiling_on_the_forward_rate_at_300_°C": {"log10_per_s_in_100_Pa_of_N2": {"ωB97M-V": -4.6, "PBE0-D3(BJ)": -5.3, "r²SCAN-D4": -4.1, "ωB97M(2)": -6.2}, "in_ωB97M-V": {"at_high_pressure": {"log10_per_s": -4.6, "Arrhenius_energy_kJ_per_mol": 237, "log10_of_the_prefactor_per_s": 16.9}, "log10_of_the_share_of_10_Pa_of_this_reactant_that_this_step_alone_would_split_at_equilibrium": -5.1}}}, {"reaction": "SiI3N(C(CH3)(NCH(CH3)2))(CH(CH3)2) → CH3CH(CH3)NC(CH3)NC(CH3)CH3 + SiHI3", "how": "H moves from C to Si through a ring of 4 atoms, and the bond between that Si and N breaks", "products_less_the_molecule": {"enthalpy_at_298_K_kJ_per_mol": {"ωB97M-V": 172.0, "PBE0-D3(BJ)": 180.7, "r²SCAN-D4": 160.0, "ωB97M(2)": 172.7, "CCSD(T)": 171.7}, "agreement": "They agree on its sign, and span 21 kJ/mol, or 12% of ωB97M-V's.", "the_same_in_plane_waves": {"rev-vdW-DF2": 152.8, "r²SCAN+rVV10": 166.8, "optB88-vdW": 152.8, "RPBE": 73.7}, "spin–orbit_shift_within_those_kJ_per_mol (self-consistent two-component PBE0's)": 0.4, "PBE0-D3(BJ)_entropy_at_298_K_and_1_bar_J_per_mol_K": 213}, "saddle": {"notes": "It's the lowest of 40 tries with the learned potential, refined in PBE0-D3(BJ). Only the potential's own saddle, which lies close by, was followed downhill to both sides.", "over_the_molecule": {"enthalpy_at_298_K_kJ_per_mol": {"ωB97M-V": 210.0, "PBE0-D3(BJ)": 196.3, "r²SCAN-D4": 181.5, "ωB97M(2)": 212.9, "CCSD(T)": 212.3}, "agreement": "They agree on its sign, and span 31 kJ/mol, or 15% of ωB97M-V's.", "the_same_in_plane_waves": {"rev-vdW-DF2": 172.6, "r²SCAN+rVV10": 182.1, "optB88-vdW": 170.5, "RPBE": 187.3}, "spin–orbit_shift_within_those_kJ_per_mol (self-consistent two-component PBE0's)": -1.3, "PBE0-D3(BJ)_entropy_at_298_K_and_1_bar_J_per_mol_K": -7}, "in_PBE0-D3(BJ)": {"imaginary_wavenumber_cm⁻¹": 451, "breaking": [{"bond": "C–H", "length_Å": 1.72, "PBE0_order": 0.18}, {"bond": "Si–N", "length_Å": 2.96, "PBE0_order": 0.03}], "forming": [{"bond": "Si–H", "length_Å": 1.536, "PBE0_order": 0.65}], "atoms_Å": "C 0.000 0.000 0.000; H -0.536 0.638 0.707; H -0.608 -0.092 -0.894; H 0.948 0.474 -0.242; C 0.273 -1.311 0.659; N -0.675 -2.246 0.846; C -1.947 -2.277 0.085; H -2.428 -3.190 0.439; C -1.711 -2.495 -1.400; H -1.247 -1.644 -1.900; H -2.669 -2.678 -1.888; H -1.083 -3.374 -1.553; C -2.903 -1.142 0.413; H -3.894 -1.399 0.036; H -2.615 -0.194 -0.039; H -2.981 -1.008 1.492; N 1.459 -1.446 1.181; C 2.134 -2.555 1.378; H 1.038 -3.587 2.209; C 3.129 -2.572 2.489; H 3.482 -3.582 2.689; H 3.983 -1.962 2.178; H 2.703 -2.128 3.388; C 2.369 -3.485 0.230; H 2.556 -4.500 0.576; H 1.534 -3.491 -0.466; H 3.264 -3.132 -0.293; Si -0.490 -3.430 2.196; I -2.795 -3.958 3.085; I -0.065 -1.855 4.238; I -0.420 -5.666 0.873"}}, "forward_rate_at_300_°C": {"log10_per_s_in_100_Pa_of_N2": {"ωB97M-V": -6.3, "PBE0-D3(BJ)": -5.0, "r²SCAN-D4": -3.7, "ωB97M(2)": -6.5, "CCSD(T)": -6.5}, "in_ωB97M-V": {"at_high_pressure": {"log10_per_s": -6.3, "Arrhenius_energy_kJ_per_mol": 218, "log10_of_the_prefactor_per_s": 13.6}, "log10_of_the_share_of_10_Pa_of_this_reactant_that_this_step_alone_would_split_at_equilibrium": -0.3}}}, {"reaction": "SiI3N(C(CH3)(NCH(CH3)2))(CH(CH3)2) → SiI3N(C(CH3)(NCH(CH3)2))(CHCH3) + CH3", "how": "a covalent bond breaks", "products_less_the_molecule": {"enthalpy_at_298_K_kJ_per_mol": {"ωB97M-V": 327.5, "PBE0-D3(BJ)": 309.4, "r²SCAN-D4": 281.0, "ωB97M(2)": 335.3}, "agreement": "They agree on its sign, and span 54 kJ/mol, or 17% of ωB97M-V's.", "the_same_in_plane_waves": {"rev-vdW-DF2": 301.8, "r²SCAN+rVV10": 283.8, "optB88-vdW": 296.5, "RPBE": 259.7}, "spin–orbit_shift_within_those_kJ_per_mol (self-consistent two-component PBE0's)": -0.1, "PBE0-D3(BJ)_entropy_at_298_K_and_1_bar_J_per_mol_K": 180}, "ceiling_on_the_forward_rate_at_300_°C": {"log10_per_s_in_100_Pa_of_N2": {"ωB97M-V": -10.4, "PBE0-D3(BJ)": -8.7, "r²SCAN-D4": -6.2, "ωB97M(2)": -11.1}, "in_ωB97M-V": {"at_high_pressure": {"log10_per_s": -10.4, "Arrhenius_energy_kJ_per_mol": 328, "log10_of_the_prefactor_per_s": 19.5}, "log10_of_the_share_of_10_Pa_of_this_reactant_that_this_step_alone_would_split_at_equilibrium": -8.2}}}, {"reaction": "SiI3N(C(CH3)(NCH(CH3)2))(CH(CH3)2) → SiI3NHCH(CH3)2 + CH3CH(CH3)NCCH2", "how": "an elimination", "products_less_the_molecule": {"enthalpy_at_298_K_kJ_per_mol": {"ωB97M-V": 144.3, "PBE0-D3(BJ)": 158.4, "r²SCAN-D4": 137.4, "ωB97M(2)": 148.2, "CCSD(T)": 148.1}, "agreement": "They agree on its sign, and span 21 kJ/mol, or 15% of ωB97M-V's.", "the_same_in_plane_waves": {"rev-vdW-DF2": 136.9, "r²SCAN+rVV10": 143.3, "optB88-vdW": 135.6, "RPBE": 59.1}, "spin–orbit_shift_within_those_kJ_per_mol (self-consistent two-component PBE0's)": 0.4, "PBE0-D3(BJ)_entropy_at_298_K_and_1_bar_J_per_mol_K": 214}, "saddle": "In 24 tries the learned potential found no saddle that joins these, which doesn't show that there is none. It has no rate."}], "these_channels_together": {"conditions": "10 Pa of the vapour in 100 Pa of N2. In ωB97M-V at 300 °C the fastest is SiI3N(C(CH3)(NCH(CH3)2))(CH(CH3)2) → SiI2N(C(CH3)(NCH(CH3)2))(CH(CH3)2) + I, which has only a ceiling. It's for single molecules, with no oligomer counted.", "fastest_of_them_at_300_°C": {"ωB97M-V": "SiI3N(C(CH3)(NCH(CH3)2))(CH(CH3)2) → SiI2N(C(CH3)(NCH(CH3)2))(CH(CH3)2) + I", "PBE0-D3(BJ)": "SiI3N(C(CH3)(NCH(CH3)2))(CH(CH3)2) → CH3CH(CH3)NC(CH3)NC(CH3)CH3 + SiHI3", "r²SCAN-D4": "SiI3N(C(CH3)(NCH(CH3)2))(CH(CH3)2) → CH3CH(CH3)NC(CH3)NC(CH3)CH3 + SiHI3", "ωB97M(2)": "SiI3N(C(CH3)(NCH(CH3)2))(CH(CH3)2) → SiI2N(C(CH3)(NCH(CH3)2))(CH(CH3)2) + I"}, "log10_of_the_ceiling_on_the_forward_rate_per_s": {"100 °C": {"ωB97M-V": -16.1, "PBE0-D3(BJ)": -14.9, "r²SCAN-D4": -12.8, "ωB97M(2)": -17.2}, "200 °C": {"ωB97M-V": -9.2, "PBE0-D3(BJ)": -8.9, "r²SCAN-D4": -7.3, "ωB97M(2)": -10.6}, "300 °C": {"ωB97M-V": -4.6, "PBE0-D3(BJ)": -4.8, "r²SCAN-D4": -3.5, "ωB97M(2)": -6.0}, "400 °C": {"ωB97M-V": -1.4, "PBE0-D3(BJ)": -1.8, "r²SCAN-D4": -0.7, "ωB97M(2)": -2.7}}, "spread_across_methods_in_powers_of_ten": {"100 °C": 4.4, "200 °C": 3.3, "300 °C": 2.5, "400 °C": 2.0}, "°C_at_which_the_ceiling_on_the_forward_rate_reaches_0.01_per_s": {"ωB97M-V": 380, "PBE0-D3(BJ)": 395, "r²SCAN-D4": 350, "ωB97M(2)": 425}, "°C_at_which_SiI3N(C(CH3)(NCH(CH3)2))(CH(CH3)2) → SiI2N(C(CH3)(NCH(CH3)2))(CH(CH3)2) + I_alone_would_split_1%_of_10_Pa_of_its_reactant_at_equilibrium": {"ωB97M-V": 530, "PBE0-D3(BJ)": 555, "r²SCAN-D4": 505, "ωB97M(2)": 585}}, "species": [{"species": "SiI3N(C(CH3)(NCH(CH3)2))(CH(CH3)2)", "spin_in_ωB97M-V": "singlet", "in_PBE0-D3(BJ)": {"bond_lengths_Å": {"C–H": [1.08, 1.09], "C–C": [1.48, 1.52], "C–N": [1.3, 1.35, 1.45], "Si–N": [1.81], "Si–I": [2.49, 2.56]}, "further_contact_that_closes_a_ring_Å": {"Si–N": 1.92}, "dipole_moment_D": 7.47, "highest_filled_level_eV": -6.51, "orbital_gap_eV": 5.0, "zero_point_energy_kJ_per_mol": 655.7, "entropy_at_298_K_J_per_mol_K": 620, "atoms_Å": "C 0.000 0.000 0.000; H -0.688 0.841 -0.035; H 0.057 -0.428 -1.003; H 0.987 0.353 0.282; C -0.480 -1.039 0.944; N -1.761 -1.435 1.102; C -2.973 -0.892 0.517; H -3.748 -1.592 0.837; C -2.959 -0.907 -1.004; H -2.285 -0.160 -1.426; H -3.960 -0.688 -1.378; H -2.667 -1.890 -1.375; C -3.330 0.467 1.102; H -4.306 0.787 0.733; H -2.606 1.238 0.832; H -3.378 0.409 2.190; N 0.230 -1.773 1.750; C 1.656 -1.856 1.987; H 1.750 -2.688 2.691; C 2.202 -0.613 2.675; H 3.238 -0.783 2.973; H 2.189 0.259 2.018; H 1.620 -0.383 3.567; C 2.434 -2.225 0.733; H 3.476 -2.420 0.990; H 2.018 -3.124 0.278; H 2.422 -1.421 -0.004; Si -1.353 -2.689 2.336; I -3.742 -3.527 2.726; I -0.912 -2.059 4.703; I -0.415 -4.880 1.622"}}, {"species": "SiI2N(C(CH3)(NCH(CH3)2))(CH(CH3)2)", "spin_in_ωB97M-V": "doublet", "in_PBE0-D3(BJ)": {"bond_lengths_Å": {"C–H": [1.09, 1.1], "C–C": [1.48, 1.52], "C–N": [1.32, 1.45], "Si–N": [1.84], "Si–I": [2.62]}, "further_contact_that_closes_a_ring_Å": {"Si–N": 1.84}, "atoms_Å": "C 0.000 0.000 0.000; H 0.170 1.063 0.163; H -0.659 -0.111 -0.864; H 0.945 -0.490 -0.227; C -0.633 -0.614 1.189; N -0.497 -1.867 1.597; C 0.236 -2.954 0.984; H 1.226 -2.577 0.698; C 0.422 -4.049 2.017; H 0.991 -4.876 1.592; H -0.550 -4.437 2.333; H 0.948 -3.676 2.896; C -0.480 -3.470 -0.255; H -1.473 -3.834 0.012; H -0.598 -2.687 -1.007; H 0.086 -4.288 -0.705; N -1.433 -0.012 2.056; C -1.935 1.345 2.047; H -1.095 2.016 1.829; C -2.461 1.671 3.432; H -3.293 1.008 3.684; H -2.828 2.697 3.465; H -1.684 1.551 4.187; C -3.009 1.528 0.984; H -2.627 1.311 -0.015; H -3.846 0.855 1.179; H -3.375 2.556 0.990; Si -1.585 -1.554 3.046; I 0.251 -1.078 4.860; I -3.853 -2.469 2.106"}}, {"species": "I", "spin_in_ωB97M-V": "doublet"}, {"species": "CH3", "spin_in_ωB97M-V": "doublet", "in_PBE0-D3(BJ)": {"bond_lengths_Å": {"C–H": [1.08]}, "atoms_Å": "C 0.000 0.000 0.000; H 0.208 0.568 0.894; H -0.318 -1.029 0.076; H 0.110 0.460 -0.970"}}, {"species": "SiI3N(C(CH3)(NCH(CH3)2))(CHCH3)", "spin_in_ωB97M-V": "doublet", "in_PBE0-D3(BJ)": {"bond_lengths_Å": {"C–H": [1.08, 1.09, 1.1], "C–C": [1.48, 1.52], "C–N": [1.32, 1.33, 1.36, 1.45], "Si–N": [1.79], "Si–I": [2.48, 2.55]}, "further_contact_that_closes_a_ring_Å": {"Si–N": 2.01}, "atoms_Å": "C 0.000 0.000 0.000; H 1.064 0.083 -0.216; H -0.325 -1.015 -0.235; H -0.528 0.678 -0.682; C -0.296 0.322 1.412; H -1.225 -0.014 1.860; N 0.509 1.079 2.152; C 0.339 1.469 3.407; C -0.816 1.101 4.250; H -0.697 1.422 5.278; H -0.951 0.016 4.234; H -1.732 1.548 3.849; N 1.416 2.243 3.706; C 1.707 2.912 4.961; H 2.632 3.455 4.762; C 2.002 1.925 6.081; H 1.129 1.332 6.360; H 2.797 1.241 5.782; H 2.333 2.465 6.970; C 0.651 3.948 5.320; H 0.498 4.637 4.488; H -0.311 3.500 5.575; H 0.984 4.526 6.184; Si 2.247 2.097 2.130; I 4.290 3.532 2.656; I 1.453 3.444 0.207; I 3.495 0.007 1.652"}}, {"species": "CH3CH(CH3)NC(CH3)NC(CH3)CH3", "spin_in_ωB97M-V": "singlet", "in_PBE0-D3(BJ)": {"bond_lengths_Å": {"C–H": [1.09, 1.1], "C–C": [1.5, 1.52], "C–N": [1.27, 1.4, 1.45]}, "atoms_Å": "C 0.000 0.000 0.000; H -0.462 -0.066 0.983; H -0.672 0.521 -0.686; H 0.125 -1.014 -0.391; C 1.332 0.688 0.047; C 1.997 0.927 -1.270; H 2.965 1.402 -1.125; H 1.371 1.562 -1.902; H 2.130 -0.016 -1.807; N 1.916 1.063 1.107; C 1.371 0.880 2.382; C 0.721 2.107 2.937; H 0.397 1.919 3.958; H 1.419 2.946 2.915; H -0.139 2.391 2.324; N 1.479 -0.162 3.097; C 2.135 -1.350 2.590; H 2.365 -1.271 1.519; C 3.445 -1.533 3.341; H 3.255 -1.600 4.414; H 4.113 -0.688 3.166; H 3.951 -2.445 3.018; C 1.211 -2.539 2.799; H 0.273 -2.408 2.255; H 0.971 -2.644 3.859; H 1.683 -3.461 2.454"}}, {"species": "SiHI3", "spin_in_ωB97M-V": "singlet", "in_PBE0-D3(BJ)": {"bond_lengths_Å": {"Si–I": [2.43], "Si–H": [1.48]}, "atoms_Å": "I 0.000 0.000 0.000; Si 0.171 -0.754 -2.301; H -1.194 -0.923 -2.834; I 1.308 -2.896 -2.416; I 1.318 0.900 -3.658"}}, {"species": "CH3CH(CH3)NCCH2", "spin_in_ωB97M-V": "singlet", "in_PBE0-D3(BJ)": {"bond_lengths_Å": {"C–H": [1.08, 1.09, 1.1], "C–C": [1.31, 1.52], "C–N": [1.21, 1.46]}, "atoms_Å": "C 0.000 0.000 0.000; H 0.233 -1.007 -0.316; H 0.302 0.834 -0.618; C -0.650 0.207 1.117; N -1.313 0.395 2.112; C -0.737 0.592 3.443; H 0.357 0.541 3.379; C -1.238 -0.514 4.352; H -0.935 -1.494 3.981; H -0.835 -0.386 5.358; H -2.328 -0.492 4.408; C -1.145 1.964 3.946; H -2.233 2.041 3.993; H -0.775 2.749 3.285; H -0.740 2.135 4.945"}}, {"species": "SiI3NHCH(CH3)2", "spin_in_ωB97M-V": "singlet", "in_PBE0-D3(BJ)": {"bond_lengths_Å": {"C–H": [1.09, 1.1], "C–C": [1.52], "C–N": [1.46], "N–H": [1.01], "Si–N": [1.68], "Si–I": [2.43, 2.45]}, "atoms_Å": "C 0.000 0.000 0.000; H 0.126 -0.291 1.043; H 0.231 1.062 -0.098; H -1.050 -0.141 -0.270; C 0.895 -0.834 -0.901; H 1.933 -0.684 -0.586; C 0.778 -0.430 -2.362; H 1.449 -1.026 -2.981; H 1.025 0.625 -2.494; H -0.244 -0.582 -2.719; N 0.614 -2.255 -0.733; H -0.315 -2.550 -0.988; Si 1.723 -3.400 -0.199; I 3.680 -3.525 -1.666; I 0.565 -5.537 -0.153; I 2.576 -2.839 2.025"}}], "relaxed_again_in_plane_waves": {"method": "From the same search, relaxed in rev-vdW-DF2 with the spin held, and with vibrations by finite differences. Its entropy is harmonic, at 1 bar, with softer modes raised to 50 cm⁻¹.", "species": [{"species": "SiI3N(C(CH3)(NCH(CH3)2))(CH(CH3)2)", "in_rev-vdW-DF2": {"spin": "singlet", "entropy_at_298_K_J_per_mol_K": 649, "wavenumbers_cm⁻¹_(imaginary_as_negative)": "18 45 47 58 72 79 96 99 105 122 138 140 153 186 193 214 226 233 240 267 280 327 361 382 396 414 432 437 501 589 593 696 779 817 866 902 904 912 924 925 998 1013 1086 1110 1120 1127 1143 1156 1237 1297 1314 1340 1347 1348 1350 1356 1369 1372 1404 1429 1434 1435 1439 1441 1448 1451 1455 1460 1464 1582 2932 2941 2948 2948 2953 2956 2967 3010 3012 3018 3021 3024 3025 3030 3034 3038 3080"}}]}, "notes_on_the_results": {"doubts": ["The total lacks SiI3N(C(CH3)(NCH(CH3)2))(CH(CH3)2) → SiI3NHCH(CH3)2 + CH3CH(CH3)NCCH2, which has no rate but may be faster."]}, "run_times": ["search over shapes, conformers and spins, with the learned potential OrbMol-v2, 4 runs (26 to 31 atoms): 94 to 320 s each on 16 vCPUs (AMD EPYC).", "rev-vdW-DF2 relaxations and vibrations in plane waves, in the DFT code (31 atoms): 1,948 s on 16 vCPUs (AMD EPYC).", "single points in four functionals in plane waves, in the DFT code, 6 runs (26 to 31 atoms): 62 to 237 s each on 16 vCPUs (AMD EPYC).", "PBE0-D3(BJ) relaxations and vibrations, in the DFT code, 3 runs (27 to 31 atoms): 400 to 3,193 s each on 16 vCPUs (AMD EPYC).", "single points in four functionals, with PBE0's charges and bond orders, in the DFT code, 4 runs (27 to 31 atoms): 198 to 363 s each on 16 vCPUs (AMD EPYC).", "survey of the ways to fall apart, with the learned potential OrbMol-v2 (31 atoms): 137 s on 16 vCPUs (AMD EPYC).", "PBE0 single points without and with spin–orbit coupling, in the DFT code, 4 runs (27 to 31 atoms): 31 to 259 s each on 16 vCPUs (AMD EPYC).", "CCSD(T) in a triple-zeta basis, and MP2 in a quadruple-zeta one, in the DFT code, 3 runs (16 to 31 atoms): 18 to 95 s each on one H200.", "PBE0-D3(BJ) relaxations and vibrations, in the DFT code, 4 runs (1 to 15 atoms): 8 to 433 s each on 4 vCPUs (AMD EPYC).", "single points in four functionals, with PBE0's charges and bond orders, in the DFT code, 4 runs (1 to 15 atoms): 8 to 102 s each on 4 vCPUs (AMD EPYC).", "PBE0 single points without and with spin–orbit coupling, in the DFT code, 4 runs (1 to 15 atoms): 3 to 15 s each on 4 vCPUs (AMD EPYC).", "CCSD(T) in a triple-zeta basis, and MP2 in a quadruple-zeta one, in the DFT code, 2 runs (1 to 4 atoms): 4 to 5 s each on 4 vCPUs (AMD EPYC).", "single points in four functionals in plane waves, in the DFT code, 5 runs (1 to 16 atoms): 67 to 297 s each on 8 vCPUs (AMD EPYC).", "search over shapes, conformers and spins, with the learned potential OrbMol-v2, 4 runs (4 to 16 atoms): 13 to 66 s each on 4 vCPUs (AMD EPYC, Intel Xeon).", "search for a saddle point, with the learned potential OrbMol-v2, 5 runs (31 atoms): 441 to 1,441 s each on 16 vCPUs (AMD EPYC, Intel Xeon).", "PBE0-D3(BJ) relaxations and vibrations, in the DFT code, 2 runs (16 to 26 atoms): 162 to 968 s each on 8 vCPUs (AMD EPYC).", "single points in four functionals, with PBE0's charges and bond orders, in the DFT code, 2 runs (16 to 26 atoms): 121 to 204 s each on 8 vCPUs (AMD EPYC).", "PBE0 single points without and with spin–orbit coupling, in the DFT code, 2 runs (16 to 26 atoms): 21 to 23 s each on 8 vCPUs (AMD EPYC).", "CCSD(T) in a triple-zeta basis, and MP2 in a quadruple-zeta one, in the DFT code (26 atoms): 443 s on 32 vCPUs (AMD EPYC).", "single points in four functionals in plane waves, in the DFT code, in which at least one calculation stopped for want of memory (26 atoms): 66 s on 8 vCPUs (AMD EPYC).", "CCSD(T) in a triple-zeta basis, and MP2 in a quadruple-zeta one, in the DFT code, 2 runs (5 to 15 atoms): 27 to 37 s each on 16 vCPUs (AMD EPYC).", "PBE0-D3(BJ) saddle search and vibrations, in the DFT code (31 atoms): 419 s on 16 vCPUs (AMD EPYC)."]}